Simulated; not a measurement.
{"formula": "TiNbMo", "space_group": "Fmm2", "property": "electric field gradients and quadrupole couplings", "method": {"name": "r²SCAN", "program": "dft", "known_error": "In our tests on 74 crystals, 83 quadrupole couplings of various elements lay typically 10% from the measured ones, and within 25% four times in five, though small ones can be far off."}, "notes": ["The gradients are for atoms at rest. Vzz is the tensor's principal value of largest size. A coupling is the size of eQVzz/h, for the isotope's tabulated quadrupole moment Q (Stone, IAEA, INDC(NDS)-0833, 2021)."], "caution": "Some of these results are doubtful; see the notes after them.", "structure": {"cell": {"a": 3.213, "b": 4.703, "c": 13.286}, "sites": [["Ti", "4a", 0, 0, 0], ["Nb", "4a", 0, 0, 0.3208], ["Mo", "4a", 0, 0, 0.6582]], "relaxed_in": "r²SCAN", "starting_structure": "a calculated one, made by putting other elements into a structure from the Materials Project or the Crystallography Open Database and relaxing it with the learned potential PET-OMat"}, "values": {"sites": {"Ti": {"Vzz_1e21_V_per_m2": 0.92, "asymmetry": 0.78, "isotope": "49Ti", "quadrupole_coupling_size_MHz": 5.5, "highest_NQR_line_MHz": 1.1}, "Nb": {"Vzz_1e21_V_per_m2": -0.62, "asymmetry": 0.05, "Vzz_axis": "along b", "isotope": "93Nb", "quadrupole_coupling_size_MHz": 4.82, "highest_NQR_line_MHz": 0.804}, "Mo": {"Vzz_1e21_V_per_m2": -6.9, "asymmetry": 0.98, "isotope": "95Mo", "quadrupole_coupling_size_MHz": 3.67, "highest_NQR_line_MHz": 0.974}}}, "ground_state": {"method": "r²SCAN", "program": "dft", "energy_above_hull_meV_per_atom": 70, "magnetic_order": "none"}, "notes_on_the_results": {"notes": ["By Löwdin's projections, Nb's d orbitals hold 4.41 electrons, and dxy + dx²−y² − (dxz + dyz)/2 − dz² is 0.00, with z along the axis of Vzz. These counts move charge from anions to cations, so they compare only between sites with like neighbours, and to about 0.03 electron. A positive imbalance makes Vzz more positive, but uneven p orbitals, which aren't counted, often outweigh it.", "At Ti and Mo, a coarser mesh of k-points may change the gradient by up to a quarter, or by 0.04 × 10²¹ V/m² where it is small.", "Where the asymmetry is near 1, Vzz's sign and axis say little.", "The remaining notes are on the crystal's structure and ground state.", "Another structure of this formula, one from Alexandria in space group P3m1, lies 51 meV per atom below the crystal."]}, "run_times": {"this_property": ["r²SCAN single point with electric field gradients, 2 runs (3 atoms): 15 s (9,000 k-points) and 35 s (20,736 k-points) on 16 vCPUs (AMD EPYC).", "r²SCAN single point (3 atoms, 4,116 k-points): 38 s on 4 vCPUs (AMD EPYC).", "Together these used 16 vCPU-minutes."]}}